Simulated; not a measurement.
{"material": "amorphous SiO₂/largely crystalline HfO₂ with an oxide layer of 50% La and 50% Na, at 10.9×10¹⁴ cations/cm²", "family": "thinner and thicker dipole layers between amorphous silica and largely crystalline hafnia", "design": {"dopant": "Na", "codopant": "La", "share": 50, "cations": 12}, "added_cations_1e14_per_cm2": {"La": 5.44, "Na": 5.44}, "method": "Learned potentials made this structure. NEP89 quenched the two films, and PET-MAD relaxed them, and then, with every mass set to 25 u, melted the middle of the stack at 5000 K, held it at 3200 K for 4.5 ps, cooled it to 1400 K in 9 ps and then to 100 K, and relaxed it. r²SCAN at 500 eV (PAW, Γ point, dipole correction) then relaxed it for up to 12 steps, towards 0.12 eV/Å. Atoms tagged 0 stayed where the potentials put them, and those tagged 2 moved as one body. The undoped stacks' and crystalline oxides' values were calculated beforehand in the DFT code, with the same PAW files. A threshold shift is the vacuum step of a blank, which is the same stack with a layer of HfO₂, less this stack's. The blank's layer has as many cations as this one. What HSE06 adds to the blank is taken from a blank with eight. No cell was tested for whether bonds still join the silica to the hafnia.", "check_against_measurements": "At this dose the method failed its check. With La, Al and Y, mean shifts from the blank were 0.37 V off, where predicting no shift gives 0.29, though the three came out in the measured order. From the stack with no layer, which wasn't the check's zero, they were 0.20 V off. The measured values were interpolated or scaled from other doses, and the other elements and quantities are unchecked at this one. Measured with La alone, in other stacks: −55 mV for each 10¹⁴/cm² (Suarez-Segovia et al., IEEE Electron Device Letters), and −0.35 V from a cap of unknown dose (Sato et al., VLSI Symposium 2008). No measured shift was compared for Na.", "limits": "There is no silicon channel, gate metal or fixed charge, and the layer was put at the interface by hand. The potentials have no explicit long-range electrostatics. PET-MAD's energies favour large dipoles more than r²SCAN's do, so it probably exaggerates differences between layers. The slab's free faces can set its gap. The melt's height is fixed by an assumed volume for each oxide, which the added thickness mostly repeats.", "note": "This is one small glass. Its step scatters from glass to glass by 0.6 to 1.2 V, depending on the layer, so only the mean of many is a prediction. A state's shares are as the DFT code divides it among the atoms, and another division would give other shares.", "zero_of_the_shifts": "The blank only adds HfO₂ to HfO₂, which should shift nothing, yet its vacuum step lies 0.41 ± 0.05 V from that of the stack with no layer, for an unknown cause. So the zero of these shifts is unsure by about that much, and those from the blank were mostly more negative than the measured ones.", "threshold_shift_of_all_cells_V": {"mean": -1.613, "standard_error": 0.081, "cells": 126, "mean_from_the_stack_with_no_layer": -1.198}, "r2SCAN": {"vacuum_step_hafnia_less_silica_eV": 0.009, "slab_gap_eV": 3.486, "highest_filled_state_shares": {"O": 0.95, "Si": 0.0, "Hf": 0.04, "Na": 0.0, "La": 0.01}, "lowest_empty_state_shares": {"O": 0.66, "Si": 0.2, "Hf": 0.0, "Na": 0.12, "La": 0.02}, "threshold_shift_V": -1.266, "largest_force_left_eV_per_angstrom": 0.23, "dopants": {"La": {"effective_coordination_number": 6.12, "oxygen_bond_angstrom": 2.46, "share_of_its_oxygens_on_Si": 0.38, "share_of_its_oxygens_on_Hf": 0.76}, "Na": {"effective_coordination_number": 3.93, "oxygen_bond_angstrom": 2.372, "share_of_its_oxygens_on_Si": 0.86, "share_of_its_oxygens_on_Hf": 0.36}}, "Si_O_Si_bridges": 39, "oxygens_on_one_Si": 18, "O_O_bonds": 0}, "HSE06_on_that_structure": {"vacuum_step_hafnia_less_silica_eV": -0.08, "slab_gap_eV": 4.48}, "structure_from_the_learned_potentials": {"cell_angstrom": [10.5, 10.5, 30.0], "elements": "O Si Si O O Si Si O O Si O O Si O O O O O Si O O O O O O O O O Si O O Si O O O Si Si O O O Si O O O Si O O Si O O Si Si Si O Si O O O O Si O O Si Si Si O Si Si O O O O Hf Hf O Hf Hf O O O Hf Hf O O O O O O O O O O Hf O O O Hf Hf Hf O O O O O O Hf O Hf O O O O O O O O O Hf Hf Hf O O O Hf O O O Hf O O Hf Hf Hf O O Hf O O Hf O O Hf O Hf Na O La O La O O La Na Na O O La Na O O O O Na La O Na O La", "tags": "100010111110100100110000101010101110111100001000010111000110101000100110121112112212122212122221121221112221121211222221211111121211212222111122111111111111111111111111", "positions_angstrom": [[10.163, 0.114, 10.127], [2.773, 7.508, 6.35], [5.548, 6.995, 7.154], [3.584, 1.217, 8.095], [6.336, 4.33, 10.955], [3.217, 6.475, 8.86], [10.202, 5.384, 10.919], [4.875, 8.87, 15.877], [3.815, 0.086, 10.515], [7.704, 4.395, 15.111], [7.638, 2.636, 9.5], [2.497, 7.604, 7.949], [8.436, 9.462, 16.034], [8.548, 8.969, 6.192], [0.393, 4.509, 6.928], [0.033, 1.91, 11.969], [6.854, 7.806, 7.666], [10.115, 5.268, 9.292], [3.595, 1.464, 9.766], [8.761, 3.277, 15.722], [9.142, 8.653, 8.762], [6.147, 5.694, 6.392], [2.276, 0.732, 5.962], [8.913, 0.657, 7.729], [2.248, 2.793, 13.104], [10.33, 0.14, 5.585], [2.315, 2.262, 10.507], [8.212, 4.478, 7.636], [1.332, 2.807, 11.718], [4.796, 1.503, 5.812], [8.712, 5.351, 11.538], [2.027, 4.667, 6.882], [2.897, 6.606, 10.428], [0.788, 4.266, 11.356], [4.853, 2.466, 10.154], [0.05, 9.358, 9.183], [6.164, 3.311, 9.688], [8.134, 8.315, 17.08], [6.308, 4.063, 15.898], [2.623, 8.13, 12.421], [6.69, 4.342, 7.093], [7.545, 0.778, 5.469], [4.416, 7.71, 6.198], [2.776, 3.269, 6.472], [10.08, 0.331, 11.752], [5.593, 3.934, 8.235], [2.401, 5.958, 5.914], [9.656, 5.201, 7.744], [9.346, 6.672, 7.133], [8.712, 0.108, 12.501], [8.824, 0.057, 6.197], [2.477, 3.986, 14.387], [1.748, 7.581, 11.2], [1.13, 8.497, 10.025], [1.202, 10.078, 6.29], [2.55, 5.073, 8.37], [4.798, 6.534, 8.514], [0.396, 6.714, 11.582], [3.54, 3.529, 15.543], [6.364, 1.635, 6.226], [6.316, 6.295, 12.608], [6.475, 1.238, 7.808], [7.221, 5.06, 12.173], [3.366, 1.736, 6.579], [7.773, 1.135, 8.791], [0.888, 9.844, 7.88], [5.67, 9.975, 14.982], [8.456, 7.984, 7.458], [6.737, 3.186, 5.981], [5.508, 0.98, 15.532], [7.315, 0.05, 9.831], [1.851, 8.677, 5.696], [4.843, 10.351, 19.9], [4.736, 1.913, 24.106], [8.534, 0.478, 16.637], [8.267, 8.851, 20.304], [7.964, 6.364, 17.529], [2.985, 0.765, 24.53], [2.628, 9.841, 18.004], [6.559, 2.234, 20.015], [2.983, 9.831, 23.002], [6.489, 9.829, 23.0], [7.612, 4.621, 18.582], [4.736, 3.166, 22.524], [4.71, 3.471, 18.255], [6.488, 8.456, 24.47], [9.986, 8.455, 24.482], [8.247, 8.418, 22.519], [1.057, 4.082, 15.232], [2.984, 6.017, 24.531], [2.983, 5.218, 13.482], [4.736, 0.442, 22.715], [9.984, 4.575, 23.006], [8.236, 5.694, 22.711], [6.487, 0.764, 24.529], [2.406, 0.155, 15.185], [10.496, 3.48, 16.921], [4.736, 7.164, 24.102], [1.629, 2.809, 20.375], [1.228, 8.418, 22.519], [8.238, 3.168, 22.522], [9.993, 4.256, 20.822], [6.331, 4.662, 20.913], [0.124, 9.411, 18.191], [1.235, 0.445, 22.713], [2.982, 4.577, 23.009], [4.734, 5.691, 22.716], [1.117, 9.674, 16.371], [6.424, 9.604, 20.919], [6.487, 3.206, 24.477], [3.128, 9.791, 20.878], [8.238, 0.445, 22.71], [6.003, 6.456, 17.418], [10.024, 5.427, 17.398], [1.235, 3.166, 22.526], [2.982, 8.457, 24.47], [6.486, 6.016, 24.529], [8.238, 1.912, 24.104], [6.486, 4.578, 23.006], [9.731, 0.728, 18.445], [4.737, 8.416, 22.519], [4.74, 8.551, 19.037], [3.426, 1.857, 20.215], [8.056, 3.655, 20.191], [1.284, 3.68, 18.618], [5.14, 0.72, 18.199], [10.067, 9.474, 20.865], [8.237, 7.164, 24.102], [0.599, 1.453, 16.922], [9.982, 3.204, 24.48], [4.72, 5.028, 16.914], [1.423, 9.499, 19.833], [1.232, 7.165, 24.103], [8.69, 7.113, 19.429], [9.983, 6.012, 24.531], [9.986, 9.826, 23.004], [9.986, 0.761, 24.531], [1.233, 5.692, 22.715], [4.858, 3.308, 20.262], [3.925, 6.409, 15.746], [0.753, 1.1, 19.836], [3.74, 7.934, 17.262], [2.986, 3.206, 24.482], [1.235, 1.911, 24.108], [8.969, 1.485, 14.281], [8.198, 5.879, 15.474], [4.055, 6.924, 20.481], [5.058, 9.708, 13.477], [6.842, 2.114, 17.403], [9.122, 2.641, 18.553], [1.885, 7.584, 19.86], [2.862, 0.024, 12.883], [3.88, 4.512, 11.495], [0.452, 6.386, 15.5], [3.046, 4.47, 20.839], [1.908, 7.907, 16.354], [0.42, 5.946, 19.421], [5.446, 9.776, 8.967], [9.899, 9.19, 15.324], [7.267, 9.533, 14.876], [7.524, 4.106, 13.483], [0.721, 9.932, 12.452], [6.651, 10.424, 11.88], [4.446, 7.156, 13.747], [3.576, 6.143, 18.312], [9.329, 8.531, 13.213], [8.1, 10.435, 19.166], [3.399, 1.501, 16.889]]}, "structure_after_r2SCAN": {"cell_angstrom": [10.5, 10.5, 30.0], "elements": "O Si Si O O Si Si O O Si O O Si O O O O O Si O O O O O O O O O Si O O Si O O O Si Si O O O Si O O O Si O O Si O O Si Si Si O Si O O O O Si O O Si Si Si O Si Si O O O O Hf Hf O Hf Hf O O O Hf Hf O O O O O O O O O O Hf O O O Hf Hf Hf O O O O O O Hf O Hf O O O O O O O O O Hf Hf Hf O O O Hf O O O Hf O O Hf Hf Hf O O Hf O O Hf O O Hf O Hf Na O La O La O O La Na Na O O La Na O O O O Na La O Na O La", "tags": "100010111110100100110000101010101110111100001000010111000110101000100110121112112212122212122221121221112221121211222221211111121211212222111122111111111111111111111111", "positions_angstrom": [[10.214, 0.085, 10.165], [2.773, 7.508, 6.35], [5.548, 6.995, 7.154], [3.584, 1.217, 8.095], [6.278, 4.429, 10.854], [3.217, 6.475, 8.86], [10.243, 5.219, 10.901], [4.605, 8.823, 15.606], [3.914, -0.001, 10.438], [7.744, 4.142, 14.869], [7.638, 2.641, 9.502], [2.497, 7.604, 7.949], [8.318, 8.988, 15.927], [8.548, 8.969, 6.192], [0.393, 4.509, 6.928], [0.473, 1.392, 12.228], [6.854, 7.806, 7.666], [10.115, 5.268, 9.292], [3.668, 1.385, 9.722], [8.831, 3.005, 15.351], [9.142, 8.653, 8.762], [6.147, 5.694, 6.392], [2.276, 0.732, 5.962], [8.913, 0.657, 7.729], [2.502, 2.768, 12.887], [10.33, 0.14, 5.585], [2.33, 2.13, 10.382], [8.212, 4.478, 7.636], [1.414, 2.574, 11.672], [4.796, 1.503, 5.812], [8.752, 5.258, 11.464], [2.027, 4.667, 6.882], [2.887, 6.577, 10.413], [0.578, 3.881, 11.285], [4.888, 2.423, 10.16], [0.05, 9.358, 9.183], [6.16, 3.315, 9.672], [7.95, 7.984, 17.132], [6.38, 3.772, 15.657], [2.719, 8.041, 12.33], [6.69, 4.342, 7.093], [7.545, 0.778, 5.469], [4.416, 7.71, 6.198], [2.776, 3.269, 6.472], [10.134, -0.009, 11.811], [5.593, 3.934, 8.235], [2.401, 5.958, 5.914], [9.656, 5.201, 7.744], [9.346, 6.672, 7.133], [8.746, -0.019, 12.542], [8.824, 0.057, 6.197], [2.572, 3.889, 14.197], [1.681, 7.539, 11.213], [1.043, 8.33, 9.944], [1.202, 10.078, 6.29], [2.55, 5.073, 8.37], [4.798, 6.534, 8.514], [0.529, 6.446, 11.615], [3.565, 3.378, 15.38], [6.364, 1.635, 6.226], [6.611, 6.481, 12.456], [6.475, 1.238, 7.808], [7.248, 5.084, 12.042], [3.366, 1.736, 6.579], [7.773, 1.135, 8.791], [0.888, 9.844, 7.88], [5.601, 9.776, 14.762], [8.456, 7.984, 7.458], [6.737, 3.186, 5.981], [5.562, 0.809, 15.24], [7.375, 0.076, 9.878], [1.851, 8.677, 5.696], [5.05, 9.878, 19.542], [4.977, 1.393, 23.636], [8.521, 0.05, 16.358], [8.506, 8.417, 19.785], [8.064, 5.904, 17.421], [3.226, 0.244, 24.061], [2.586, 9.506, 17.514], [6.794, 1.786, 19.656], [3.224, 9.31, 22.533], [6.729, 9.308, 22.532], [7.772, 4.057, 18.143], [4.977, 2.646, 22.055], [4.861, 3.033, 17.906], [6.729, 7.936, 24.002], [10.227, 7.935, 24.013], [8.488, 7.898, 22.05], [1.09, 3.898, 14.884], [3.224, 5.497, 24.062], [3.107, 5.169, 13.384], [4.977, -0.079, 22.246], [10.224, 4.055, 22.538], [8.476, 5.173, 22.242], [6.728, 0.244, 24.06], [2.324, -0.103, 14.866], [10.588, 3.168, 16.557], [4.976, 6.643, 23.633], [1.768, 2.41, 19.929], [1.468, 7.897, 22.05], [8.479, 2.648, 22.053], [10.32, 3.724, 20.358], [6.526, 4.225, 20.452], [0.162, 8.993, 17.798], [1.476, -0.076, 22.244], [3.223, 4.056, 22.54], [4.975, 5.17, 22.247], [1.078, 9.233, 15.949], [6.636, 8.966, 20.439], [6.728, 2.685, 24.008], [3.297, 9.437, 20.443], [8.479, -0.076, 22.241], [6.064, 5.845, 17.824], [10.133, 5.069, 17.105], [1.475, 2.646, 22.057], [3.222, 7.936, 24.001], [6.726, 5.495, 24.06], [8.479, 1.391, 23.635], [6.726, 4.057, 22.537], [9.882, 0.364, 18.046], [4.978, 7.896, 22.05], [4.791, 8.188, 18.572], [3.555, 1.423, 19.783], [8.306, 3.195, 19.793], [1.525, 3.222, 18.092], [5.243, 0.33, 17.88], [10.29, 8.994, 20.432], [8.478, 6.643, 23.633], [0.521, 1.092, 16.39], [10.222, 2.683, 24.011], [4.792, 4.659, 16.663], [1.595, 9.112, 19.434], [1.473, 6.644, 23.634], [8.952, 6.548, 19.158], [10.223, 5.492, 24.062], [10.227, 9.305, 22.535], [10.226, 0.24, 24.062], [1.474, 5.172, 22.246], [5.052, 2.764, 19.881], [4.511, 6.295, 15.57], [0.938, 0.702, 19.375], [3.62, 7.603, 16.96], [3.226, 2.686, 24.012], [1.476, 1.39, 23.639], [9.421, 1.021, 14.417], [8.209, 5.626, 15.306], [4.736, 6.258, 19.824], [5.111, 9.612, 13.202], [6.949, 1.781, 17.066], [9.333, 2.272, 18.185], [2.225, 7.29, 19.172], [2.804, -0.149, 12.692], [3.753, 4.377, 11.35], [0.159, 6.149, 15.063], [3.28, 4.023, 20.37], [1.913, 7.489, 15.833], [0.87, 5.529, 18.984], [5.626, 9.363, 9.443], [9.72, 8.597, 15.15], [7.102, 9.044, 14.8], [7.404, 4.013, 13.26], [0.628, 9.323, 12.305], [6.682, 10.969, 11.96], [4.543, 7.083, 13.516], [3.462, 5.666, 17.834], [8.44, 8.196, 13.052], [8.312, 10.179, 18.938], [3.409, 1.146, 16.681]]}, "run_times": ["melt and quench of 2 cells with the learned potential PET-MAD, 64 runs (168 atoms): 3,001 to 10,819 s each on 4 vCPUs (AMD EPYC, Intel Xeon).", "r²SCAN relaxation, 126 runs (168 atoms): 140 to 1,086 s each on 16 vCPUs (AMD EPYC, Intel Xeon).", "HSE06 single point, 4 runs (168 atoms): 629 to 934 s each on 16 vCPUs (AMD EPYC, Intel Xeon)."]}